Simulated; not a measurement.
{"formula": "CaGaB3O7", "space_group": "Cmme", "property": "Seebeck coefficient against doping and temperature", "of": {"carriers": "electrons"}, "method": {"name": "Boltzmann equation at a constant relaxation time, on HSE06's bands with spin–orbit coupling, as our own script fitted them to its levels and r²SCAN's", "program": "The DFT code and BoltzTraP2 26.3.1", "known_error": "In our only tests with gaps over 1 eV in r²SCAN, on three oxides and TiCoSb, whose gaps reach 2.2 eV, it fell short of all 14 measured coefficients, typically by a third."}, "notes": ["BoltzTraP2 interpolated the bands from 189 k-points that symmetry leaves distinct, and misses further points near the edges by about 1 meV.", "Each mass is that of one parabolic band with as many electrons and the same conductivity or Seebeck coefficient.", "The values without an axis are for grains of all orientations side by side.", "While one sign of carrier conducts, the coefficient depends on how the relaxation time changes with energy, and not on its length. The second set of values has scattering in proportion to the density of states, which in doped crystals missed measurements by more, nearly always falling short, and sometimes had the wrong sign.", "The highest power factor is sought among the dopings of 10¹⁷ to 10²¹ per cm³ that give the coefficient the carriers' own sign, and leave the Fermi level within 0.5 eV of the gap.", "Doping only moves the Fermi level in the static crystal's bands, which is crude at 10²¹ per cm³. Phonon drag and polarons are left out, and whether the crystal can be so doped or so heated isn't calculated.", "The remaining notes are on the crystal's structure and ground state.", "The gap in r²SCAN is typically 20 to 30% too narrow, by our tests."], "caution": "Some of these results are doubtful; see the notes after them.", "structure": {"cell": {"a": 7.968, "b": 11.806, "c": 4.464}, "sites": [["Ca", "4e", 0.25, 0.25, 0], ["Ga", "4c", 0, 0, 0], ["B", "4b", 0.25, 0, 0.5], ["B", "8m", 0, 0.1379, 0.4599], ["O", "4g", 0, 0.25, 0.3296], ["O", "8m", 0, 0.1356, 0.7735], ["O", "16o", 0.1478, 0.0748, 0.3085]], "relaxed_in": "r²SCAN", "starting_structure": "a guess, made by putting other elements into another crystal's structure, and relaxing or resizing it with learned potentials"}, "values": {"net_doping_per_cm3": [1e+18, 1e+19, 1e+20, 1e+21], "seebeck_coefficient_microvolt_per_K": {"300 K": [-425, -233, -80, null], "600 K": [-516, -320, -141, null], "900 K": [-570, -373, -186, null]}, "seebeck_coefficient_with_scattering_by_density_of_states_microvolt_per_K": {"300 K": [-375, -188, -52, null], "600 K": [-465, -271, -100, null], "900 K": [-517, -320, -137, null]}, "seebeck_coefficient_by_axis_microvolt_per_K": {"a": {"300 K": [-425, -232, -79, null], "600 K": [-515, -318, -139, null], "900 K": [-568, -371, -184, null]}, "b": {"300 K": [-425, -232, -79, null], "600 K": [-515, -319, -140, null], "900 K": [-568, -370, -183, null]}, "c": {"300 K": [-426, -234, -81, null], "600 K": [-518, -322, -144, null], "900 K": [-574, -376, -190, null]}}, "conductivity_over_relaxation_time_1e18_per_ohm_m_s": {"300 K": [0.047, 0.47, 4.5, null], "600 K": [0.045, 0.45, 4.3, null], "900 K": [0.043, 0.43, 4.2, null]}, "conductivity_over_relaxation_time_by_axis_1e18_per_ohm_m_s": {"a": {"300 K": [0.045, 0.45, 4.2, null], "600 K": [0.043, 0.43, 4.1, null], "900 K": [0.041, 0.41, 3.9, null]}, "b": {"300 K": [0.046, 0.46, 4.4, null], "600 K": [0.044, 0.44, 4.2, null], "900 K": [0.042, 0.42, 4.1, null]}, "c": {"300 K": [0.049, 0.49, 4.8, null], "600 K": [0.048, 0.48, 4.7, null], "900 K": [0.046, 0.46, 4.5, null]}}, "fermi_level_above_the_conduction_band_bottom_eV": {"300 K": [-0.06, 0.0, 0.12, null], "600 K": [-0.18, -0.06, 0.11, null], "900 K": [-0.32, -0.14, 0.08, null]}, "conductivity_mass_in_electron_masses": {"300 K": [0.6, 0.61, 0.63, null], "600 K": [0.63, 0.63, 0.65, null], "900 K": [0.65, 0.65, 0.67, null]}, "seebeck_mass_in_electron_masses": {"300 K": [0.59, 0.59, 0.6, null], "600 K": [0.6, 0.6, 0.6, null], "900 K": [0.6, 0.6, 0.61, null]}, "highest_power_factor_over_relaxation_time_1e10_W_per_m_K2_s": {"300 K": 3.2, "600 K": 8.6, "900 K": 15}, "doping_at_that_power_factor_per_cm3": {"300 K": 4e+19, "600 K": 1e+20, "900 K": 2e+20}, "seebeck_coefficient_at_that_power_factor_microvolt_per_K": {"300 K": -129, "600 K": -136, "900 K": -138}, "gap_of_these_bands_eV": 6.75}, "ground_state": {"method": "r²SCAN", "program": "dft", "energy_above_hull_meV_per_atom": 4, "magnetic_order": "none"}, "notes_on_the_results": {"notes": ["The bands are r²SCAN's, corrected by a fit to HSE06's own levels at 42 k-points. Near the edges the fit misses a point that is left out of it by about 5 meV, on average.", "The bands have a gap of 6.75 eV, against a gap of 5.45 eV in r²SCAN with spin–orbit coupling.", "Within 0.3 eV of their bottom, the conduction bands have minima at Γ (one valley).", "A null Seebeck coefficient at one doping is where the Fermi level would lie over 0.5 eV beyond the gap, which wasn't calculated."]}, "run_times": {"this_property": ["r²SCAN+SOC single point with band energies, 6 runs (24 atoms, 54 k-points): from 10 s (bands at 12 k-points) to 24 s (bands at 45 k-points) on 16 vCPUs (AMD EPYC), summing to 1.8 min.", "Gaussian-process model of a hybrid's correction to the bands, 3 runs: 2 s each on 4 vCPUs (AMD EPYC), summing to 6 s.", "HSE06+SOC single point with band energies, 4 runs (24 atoms, 36 k-points, light settings): from 1.7 min to 2.6 min (both of those: bands at 6 k-points) on 32 vCPUs (Intel Xeon), summing to 8.1 min.", "BoltzTraP2, band interpolation and Boltzmann transport (24 atoms, 13 bands, 189 irreducible k-points): 6 s on 4 vCPUs (AMD EPYC).", "BoltzTraP2, band interpolation and search for valleys (24 atoms, 13 bands, 189 irreducible k-points): 3 s on 4 vCPUs (AMD EPYC).", "Together these used 4.8 vCPU-hours."]}}